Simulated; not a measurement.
{"material": "amorphous SiO₂/largely crystalline HfO₂ with an oxide layer of 50% Bi and 50% Zr", "family": "dipole layers between amorphous silica and largely crystalline hafnia", "design": {"dopant": "Bi", "codopant": "Zr", "share": 50}, "added_cations_1e14_per_cm2": {"Bi": 3.63, "Zr": 3.63}, "method": "Learned potentials made this structure. NEP89 quenched the two films, and PET-MAD relaxed them, and then, with every mass set to 25 u, melted the middle of the stack at 5000 K, held it at 3200 K for 4.5 ps, cooled it to 1400 K in 9 ps and then to 100 K, and relaxed it. r²SCAN at 500 eV (PAW, Γ point, dipole correction) then relaxed it for up to 12 steps, towards 0.12 eV/Å. Atoms tagged 0 stayed where the potentials put them, and those tagged 2 moved as one body. The undoped stacks' and crystalline oxides' values were calculated beforehand in the DFT code, with the same PAW files. A threshold shift is the vacuum step of a blank, which is the same stack with a layer of HfO₂, less this stack's.", "check_against_measurements": "This method missed its check: for six elements, differences between mean shifts were 0.32 V off, where 0.25 was allowed and predicting no change gives 0.44. That supports a large change's direction, and not its size. The other quantities are unchecked. No measured shift was compared for Bi. No measured shift was compared for Zr.", "limits": "There is no silicon channel, gate metal or fixed charge, and the layer was put at the interface by hand. The potentials have no explicit long-range electrostatics. PET-MAD's energies favour large dipoles more than r²SCAN's do, so it probably exaggerates differences between layers. The slab's free faces can set its gap. The melt's height is fixed by an assumed volume for each oxide, which the added thickness mostly repeats.", "note": "This is one small glass. Its step scatters from glass to glass by 0.6 to 1.2 V, depending on the layer, so only the mean of many is a prediction. A state's shares are as the DFT code divides it among the atoms, and another division would give other shares.", "zero_of_the_shifts": "The blank only adds HfO₂ to HfO₂, which should shift nothing, yet its vacuum step lies 0.26 ± 0.05 V from that of the stack with no layer, for an unknown cause. So the zero of these shifts is unsure by about that much, and those from the blank were mostly more negative than the measured ones.", "threshold_shift_of_all_cells_V": {"mean": -0.333, "standard_error": 0.068, "cells": 127, "mean_from_the_stack_with_no_layer": -0.069}, "r2SCAN": {"vacuum_step_hafnia_less_silica_eV": -0.92, "slab_gap_eV": 3.295, "highest_filled_state_shares": {"O": 0.95, "Si": 0.0, "Hf": 0.05, "Bi": 0.0, "Zr": 0.0}, "lowest_empty_state_shares": {"O": 0.44, "Si": 0.04, "Hf": 0.0, "Bi": 0.51, "Zr": 0.0}, "threshold_shift_V": -0.719, "largest_force_left_eV_per_angstrom": 0.075, "dopants": {"Bi": {"effective_coordination_number": 3.7, "oxygen_bond_angstrom": 2.187, "share_of_its_oxygens_on_Si": 0.47, "share_of_its_oxygens_on_Hf": 0.47}, "Zr": {"effective_coordination_number": 5.07, "oxygen_bond_angstrom": 2.066, "share_of_its_oxygens_on_Si": 0.39, "share_of_its_oxygens_on_Hf": 0.5}}, "Si_O_Si_bridges": 41, "oxygens_on_one_Si": 14, "O_O_bonds": 0}, "HSE06_on_that_structure": {"vacuum_step_hafnia_less_silica_eV": -0.996, "slab_gap_eV": 4.318}, "structure_from_the_learned_potentials": {"cell_angstrom": [10.5, 10.5, 29.0], "elements": "O O Si O Si O Si O O O O Si O Si O O Si O O O O O O Si O O O O Si O O O Si Si Si O O Si O O Si O Si O O Si Si O O Si O Si Si O Si Si O O O O O O O O O O O Si O O Si Si O O Hf Hf O O O Hf Hf O O O O Hf Hf O Hf O Hf Hf O O O O O O O Hf Hf O O O O O O O O O Hf Hf O O O Hf Hf O O Hf O Hf O O O O Hf O Hf Hf O Hf Hf O O O O O Hf O Hf O O O Bi O O O Bi O O O O O Zr Bi O O Zr O O Zr O Bi O Zr", "tags": "0000110011101101010100000011000010000101101100111010111101000110010010101112212211121221222121112122111121111221121212222122211122211222121212211111111111111111111111", "positions_angstrom": [[2.664, 7.051, 7.292], [5.564, 3.476, 7.763], [6.219, 0.589, 6.793], [2.446, 10.055, 8.703], [4.078, 2.545, 11.551], [9.098, 1.261, 9.749], [6.163, 3.412, 6.263], [1.375, 8.033, 5.259], [5.358, 7.831, 14.614], [5.166, 8.903, 11.032], [5.164, 6.568, 12.124], [8.824, 4.387, 7.081], [4.434, 0.966, 11.321], [8.459, 7.081, 14.519], [7.292, 1.156, 7.905], [9.146, 6.687, 9.818], [5.41, 6.345, 5.77], [4.027, 7.021, 9.687], [6.736, 7.254, 5.46], [0.43, 10.215, 10.051], [0.376, 8.959, 7.511], [8.032, 5.595, 7.761], [9.531, 3.603, 8.321], [0.558, 3.048, 8.343], [3.46, 4.846, 8.342], [6.916, 9.828, 6.059], [5.227, 5.127, 14.349], [7.18, 2.811, 10.296], [0.179, 8.973, 5.912], [4.008, 6.889, 5.075], [3.392, 2.081, 8.364], [5.607, 4.732, 5.446], [5.54, 3.475, 14.186], [7.649, 8.38, 6.251], [3.836, 6.4, 8.219], [9.908, 4.815, 5.94], [5.872, 1.86, 5.796], [0.026, 1.244, 10.446], [5.21, 6.528, 7.368], [1.233, 7.863, 9.724], [0.224, 5.426, 13.15], [7.77, 8.082, 7.861], [5.646, 10.39, 11.446], [6.603, 6.823, 9.901], [9.162, 8.438, 5.613], [3.307, 0.58, 7.741], [7.873, 6.8, 8.849], [0.049, 1.378, 12.041], [2.6, 2.73, 12.124], [0.934, 4.253, 5.835], [9.886, 6.6, 13.934], [4.21, 3.451, 8.627], [7.533, 1.417, 9.529], [7.245, 3.465, 16.885], [1.11, 9.24, 8.921], [5.692, 6.556, 13.668], [0.987, 2.714, 5.213], [4.418, 3.419, 10.232], [1.383, 4.032, 7.364], [1.86, 5.415, 5.202], [4.829, 0.07, 7.489], [0.874, 2.555, 9.857], [7.332, 6.422, 13.515], [2.594, 0.757, 6.286], [7.766, 3.491, 6.281], [1.305, 4.614, 14.028], [0.278, 0.039, 5.406], [2.464, 6.873, 5.672], [6.151, 10.349, 12.996], [0.528, 1.597, 7.595], [5.262, 7.341, 10.675], [1.073, 1.298, 6.065], [4.863, 6.863, 20.287], [1.901, 1.471, 18.174], [8.912, 5.17, 19.833], [2.519, 8.649, 23.504], [1.049, 8.652, 22.11], [2.126, 8.466, 18.229], [9.019, 8.66, 21.903], [2.521, 1.647, 23.503], [3.565, 8.517, 19.879], [7.041, 9.071, 17.206], [7.662, 6.438, 18.994], [1.373, 10.4, 23.925], [9.722, 2.478, 17.966], [2.52, 5.145, 23.501], [10.437, 3.398, 22.388], [2.411, 3.394, 19.831], [7.774, 5.15, 23.488], [3.818, 6.898, 23.874], [5.183, 6.899, 22.398], [3.38, 1.565, 19.818], [3.817, 10.398, 23.879], [10.227, 3.405, 20.251], [9.968, 0.236, 16.823], [9.78, 4.129, 12.673], [9.02, 1.649, 21.906], [8.252, 8.694, 14.506], [1.052, 5.148, 22.105], [5.181, 10.399, 22.401], [0.926, 6.815, 18.763], [4.627, 8.642, 18.131], [2.372, 10.284, 19.954], [4.822, 4.798, 18.067], [3.766, 8.653, 21.918], [10.227, 5.191, 18.236], [10.212, 6.728, 20.312], [4.906, 3.341, 20.259], [4.561, 1.719, 18.02], [6.295, 8.65, 22.105], [5.184, 3.398, 22.398], [1.025, 3.497, 18.351], [2.696, 7.055, 15.811], [6.297, 1.647, 22.111], [9.903, 1.971, 14.72], [10.438, 6.899, 22.387], [6.098, 3.264, 18.471], [9.07, 6.902, 23.856], [6.627, 10.397, 23.923], [7.772, 8.65, 23.49], [9.023, 5.151, 21.903], [3.394, 8.674, 16.547], [1.373, 3.399, 23.925], [9.068, 10.402, 23.866], [3.769, 1.646, 21.917], [10.104, 0.223, 19.884], [0.802, 10.173, 18.362], [10.14, 8.287, 18.014], [7.775, 1.648, 23.494], [10.435, 10.402, 22.391], [3.817, 3.395, 23.874], [3.107, 1.57, 16.235], [8.895, 1.854, 19.752], [6.297, 5.15, 22.104], [6.628, 3.403, 23.919], [1.376, 6.896, 23.919], [2.051, 10.157, 16.365], [9.068, 3.401, 23.859], [8.288, 7.636, 17.632], [3.769, 5.145, 21.918], [3.719, 5.185, 19.799], [1.051, 1.65, 22.109], [6.629, 6.901, 23.918], [4.972, 10.42, 20.046], [7.65, 4.027, 12.005], [7.617, 3.588, 19.775], [2.38, 6.844, 20.164], [0.83, 6.164, 11.864], [10.28, 7.798, 11.161], [7.156, 3.249, 14.066], [7.184, 0.755, 15.809], [8.305, 6.546, 16.021], [7.227, 1.257, 18.688], [1.979, 1.388, 14.543], [6.465, 9.702, 14.833], [3.398, 5.059, 16.211], [5.134, 3.16, 12.637], [2.074, 3.291, 16.558], [0.986, 2.691, 13.287], [4.687, 10.284, 16.063], [6.798, 0.227, 10.367], [5.803, 10.414, 18.069], [2.266, 5.332, 18.153], [0.244, 10.471, 14.922], [4.561, 2.748, 15.255], [8.533, 2.098, 16.259]]}, "structure_after_r2SCAN": {"cell_angstrom": [10.5, 10.5, 29.0], "elements": "O O Si O Si O Si O O O O Si O Si O O Si O O O O O O Si O O O O Si O O O Si Si Si O O Si O O Si O Si O O Si Si O O Si O Si Si O Si Si O O O O O O O O O O O Si O O Si Si O O Hf Hf O O O Hf Hf O O O O Hf Hf O Hf O Hf Hf O O O O O O O Hf Hf O O O O O O O O O Hf Hf O O O Hf Hf O O Hf O Hf O O O O Hf O Hf Hf O Hf Hf O O O O O Hf O Hf O O O Bi O O O Bi O O O O O Zr Bi O O Zr O O Zr O Bi O Zr", "tags": "0000110011101101010100000011000010000101101100111010111101000110010010101112212211121221222121112122111121111221121212222122211122211222121212211111111111111111111111", "positions_angstrom": [[2.664, 7.051, 7.292], [5.564, 3.476, 7.763], [6.219, 0.589, 6.793], [2.446, 10.055, 8.703], [4.161, 2.467, 11.488], [9.131, 1.265, 9.717], [6.163, 3.412, 6.263], [1.375, 8.033, 5.259], [5.358, 7.646, 14.549], [5.18, 8.823, 11.023], [5.113, 6.445, 12.07], [8.824, 4.387, 7.081], [4.509, 0.901, 11.183], [8.489, 6.929, 14.329], [7.292, 1.156, 7.905], [9.141, 6.712, 9.828], [5.41, 6.345, 5.77], [4.008, 7.009, 9.684], [6.736, 7.254, 5.46], [0.41, 10.146, 10.023], [0.376, 8.959, 7.511], [8.032, 5.595, 7.761], [9.531, 3.603, 8.321], [0.558, 3.048, 8.343], [3.46, 4.846, 8.342], [6.916, 9.828, 6.059], [5.356, 4.942, 14.27], [7.14, 2.693, 10.292], [0.179, 8.973, 5.912], [4.008, 6.889, 5.075], [3.392, 2.081, 8.364], [5.607, 4.732, 5.446], [5.662, 3.288, 14.113], [7.649, 8.38, 6.251], [3.836, 6.4, 8.219], [9.908, 4.815, 5.94], [5.872, 1.86, 5.796], [0.059, 1.192, 10.399], [5.21, 6.528, 7.368], [1.289, 7.814, 9.673], [0.292, 5.288, 12.997], [7.77, 8.082, 7.861], [5.696, 10.308, 11.374], [6.594, 6.762, 9.875], [9.162, 8.438, 5.613], [3.307, 0.58, 7.741], [7.876, 6.799, 8.848], [0.111, 1.264, 11.994], [2.694, 2.639, 12.082], [0.934, 4.253, 5.835], [9.916, 6.468, 13.731], [4.21, 3.451, 8.627], [7.561, 1.335, 9.517], [7.301, 3.256, 16.698], [1.132, 9.204, 8.903], [5.712, 6.391, 13.58], [0.987, 2.714, 5.213], [4.454, 3.417, 10.217], [1.383, 4.032, 7.364], [1.86, 5.415, 5.202], [4.829, 0.07, 7.489], [0.894, 2.527, 9.846], [7.344, 6.313, 13.326], [2.594, 0.757, 6.286], [7.766, 3.491, 6.281], [1.349, 4.507, 13.93], [0.278, 0.039, 5.406], [2.464, 6.873, 5.672], [6.183, 10.28, 12.92], [0.528, 1.597, 7.595], [5.26, 7.268, 10.659], [1.073, 1.298, 6.065], [4.877, 6.579, 20.024], [1.941, 1.194, 17.918], [8.936, 4.898, 19.579], [2.537, 8.36, 23.252], [1.066, 8.363, 21.859], [2.152, 8.192, 17.967], [9.037, 8.371, 21.652], [2.538, 1.358, 23.252], [3.577, 8.228, 19.625], [7.061, 8.852, 16.972], [7.69, 6.182, 18.762], [1.391, 10.112, 23.673], [9.746, 2.206, 17.738], [2.538, 4.856, 23.25], [10.454, 3.11, 22.136], [2.426, 3.111, 19.587], [7.791, 4.862, 23.236], [3.836, 6.609, 23.622], [5.2, 6.611, 22.146], [3.388, 1.29, 19.591], [3.834, 10.11, 23.627], [10.253, 3.126, 20.0], [10.014, -0.019, 16.562], [9.86, 3.995, 12.526], [9.037, 1.361, 21.654], [8.305, 8.538, 14.324], [1.069, 4.859, 21.853], [5.198, 10.11, 22.149], [0.942, 6.542, 18.5], [4.648, 8.372, 17.883], [2.386, 10.005, 19.701], [4.831, 4.513, 17.823], [3.783, 8.364, 21.666], [10.244, 4.91, 17.977], [10.243, 6.44, 20.054], [4.924, 3.061, 20.018], [4.586, 1.457, 17.813], [6.313, 8.362, 21.853], [5.202, 3.11, 22.146], [1.044, 3.217, 18.115], [2.647, 6.812, 15.575], [6.315, 1.359, 21.86], [10.014, 1.81, 14.569], [10.456, 6.611, 22.135], [6.112, 3.0, 18.245], [9.088, 6.614, 23.604], [6.645, 10.109, 23.671], [7.79, 8.362, 23.238], [9.041, 4.863, 21.651], [3.438, 8.399, 16.282], [1.39, 3.111, 23.673], [9.086, 10.114, 23.615], [3.787, 1.358, 21.666], [10.126, -0.047, 19.62], [0.824, 9.891, 18.11], [10.147, 8.031, 17.787], [7.792, 1.36, 23.242], [10.452, 10.114, 22.139], [3.835, 3.106, 23.622], [3.155, 1.292, 16.036], [8.912, 1.583, 19.523], [6.315, 4.862, 21.852], [6.646, 3.114, 23.667], [1.393, 6.608, 23.668], [2.092, 9.882, 16.097], [9.086, 3.112, 23.607], [8.291, 7.41, 17.426], [3.787, 4.857, 21.666], [3.74, 4.909, 19.546], [1.069, 1.362, 21.857], [6.647, 6.613, 23.666], [4.987, 10.139, 19.827], [7.707, 3.919, 11.932], [7.642, 3.317, 19.538], [2.393, 6.563, 19.898], [0.919, 6.025, 11.722], [10.377, 7.721, 11.15], [7.282, 3.067, 13.964], [7.213, 0.586, 15.629], [8.33, 6.336, 15.805], [7.238, 0.987, 18.488], [2.066, 1.143, 14.331], [6.51, 9.528, 14.712], [3.343, 4.808, 15.951], [5.258, 3.024, 12.559], [2.075, 3.018, 16.3], [1.063, 2.566, 13.222], [4.714, 10.079, 15.882], [6.882, 0.089, 10.315], [5.804, 10.163, 17.88], [2.278, 5.044, 17.901], [0.305, 10.259, 14.664], [4.661, 2.531, 15.132], [8.586, 1.913, 16.037]]}, "run_times": ["melt and quench of 2 cells with the learned potential PET-MAD, 64 runs (166 atoms): 2,964 to 5,564 s each on 4 vCPUs (AMD EPYC).", "r²SCAN relaxation, 128 runs (166 atoms): 110 to 725 s each on 16 vCPUs (AMD EPYC, Intel Xeon).", "HSE06 single point, 4 runs (166 atoms): 494 to 808 s each on 16 vCPUs (AMD EPYC, Intel Xeon)."]}